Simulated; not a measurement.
{"formula": "LiMg2RuH7", "space_group": "P6_3/mmc", "property": "refractive index and optical absorption", "method": {"name": "r²SCAN by independent particles, moved to HSE06's gap, without excitons, local fields, phonons or spin–orbit coupling", "program": "dft", "known_error": "In our tests on 54 crystals with direct gaps over 1.2 eV, it missed the refractive index measured below the gap by 3% on average, while Abbe numbers were about a quarter too high, and absorption near the edge was often only half the measured."}, "notes": ["If this gap lies between the filled and the empty d levels of Ru, excitations within that shell can absorb light far below it.", "The onsets share the error of HSE06's gap. In our tests on 13 compounds of Ru, Rh or Os without moments, to which it gave under 2.3 eV, HSE06's gap was always wider than the measured one, by 0.35 eV on average.", "The remaining notes are on the crystal's structure and ground state.", "The gap in r²SCAN is typically 20 to 30% too narrow, by our tests."], "structure": {"cell": {"a": 4.676, "c": 10.605}, "sites": [["Li", "2b", 0, 0, 0.25], ["Mg", "4f", "1/3", "2/3", 0.0755], ["Ru", "2a", 0, 0, 0], ["H", "2c", "1/3", "2/3", 0.25], ["H", "12k", 0.1658, 0.3316, 0.5951]], "relaxed_in": "r²SCAN", "starting_structure": "a measured one, of the deuterated compound, from the Crystallography Open Database"}, "values": {"refractive_index_at_long_wavelengths": 1.98, "electronic_permittivity": 3.93, "refractive_index_at_589_nm": 2.03, "refractive_index_at_589_nm_by_polarisation": {"across c": 2.06, "along c": 1.96}, "birefringence_at_long_wavelengths": 0.095, "birefringence_at_589_nm": 0.106, "abbe_number": 31, "onset_of_direct_absorption_at_1_per_μm_eV": 4.85, "onset_above_band_gap_eV": 0.3, "onset_of_direct_absorption_at_10_per_μm_eV": 5.36, "direct_absorption_at_589_nm_per_μm": 0, "efficiency_of_an_ideal_solar_cell_0.5_μm_thick_by_direct_absorption_percent": 0.0}, "ground_state": {"method": "r²SCAN", "program": "dft", "energy_above_hull_meV_per_atom": 0, "magnetic_order": "none"}, "notes_on_the_results": {"notes": ["Every transition is moved up by 1.02 eV, which makes the least direct gap 4.55 eV, as in HSE06. That is also its band gap.", "The transition across r²SCAN's least direct gap, at M, is forbidden or nearly so: its Kane energy 2|p|²/m is under 0.01 eV. The first transition at that point whose mean Kane energy is 1 eV or more lies 1.80 eV higher.", "Direct absorption that is under 1 per μm, but can still matter in a thick piece, begins at the least direct gap of 4.55 eV.", "The polarisations' onsets lie close together: their spread, from where one reaches 1 per μm to where all do, is 0.07 eV.", "Up to 12 eV, the mean ε₂, smoothed, has peaks of 0.89 at 5.4 eV and 9.0 at 8.6 eV."]}, "run_times": {"this_property": ["HSE06 single point with band energies (22 atoms, 32 k-points, bands at 2 k-points): 16 s on 16 vCPUs (AMD EPYC).", "r²SCAN single point with independent-particle optics, 2 runs (22 atoms, 108 k-points): 8 s (1 k-point for the optics, 43 empty bands) and 2.3 min (62 empty bands) on 4 vCPUs (AMD EPYC).", "Together these used 14 vCPU-minutes."]}}